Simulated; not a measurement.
{"formula": "ScMg2", "space_group": "C2/m", "property": "electric field gradients and quadrupole couplings", "method": {"name": "r²SCAN", "program": "dft", "known_error": "In our tests on 74 crystals, none a known magnet or with a U, 83 quadrupole couplings lay typically 10% from the measured ones, but small ones can be far off, and in four salts with nearly degenerate d orbitals Fe's Mössbauer splittings were mostly 1.6 to 3 times too large."}, "notes": ["The gradients are for atoms at rest. Vzz is the tensor's principal value of largest size. A coupling is the size of eQVzz/h, for the isotope's tabulated quadrupole moment Q (Stone, IAEA, INDC(NDS)-0833, 2021). A site's number counts its element's sites in the structure's order.", "The gradients are those of the magnetic state, whose order, uneven filling of the orbitals or slight distortion can give a site a gradient or an asymmetry that the structure's symmetry forbids. Where it makes a site's atoms differ, the largest is given. An NQR line leaves out the hyperfine field of that order, which would split it.", "The remaining notes are on the crystal's structure and ground state.", "r²SCAN can give a metal moments that are too large, or that the real one lacks, and can choose the wrong order."], "caution": "Some of these results are doubtful; see the notes after them.", "structure": {"cell": {"a": 11.746, "b": 3.222, "c": 7.684, "beta": 105.22}, "sites": [["Sc", "4i", 0.1397, 0, 0.0293], ["Mg", "4i", 0.1926, 0, 0.6374], ["Mg", "4i", 0.4726, 0, 0.6943]], "relaxed_in": "r²SCAN", "starting_structure": "a calculated one from the Alexandria database"}, "values": {"sites": {"Sc": {"Vzz_1e21_V_per_m2": 0.95, "asymmetry": 0.31, "Vzz_axis": "at 82° to its shortest bond (to Sc)", "isotope": "45Sc", "quadrupole_coupling_size_MHz": 5.08, "highest_NQR_line_MHz": 1.08}, "Mg1": {"Vzz_1e21_V_per_m2": -0.67, "asymmetry": 0.28, "isotope": "25Mg", "quadrupole_coupling_size_MHz": 3.21, "highest_NQR_line_MHz": 0.95}, "Mg2": {"Vzz_1e21_V_per_m2": -0.58, "asymmetry": 0.46, "isotope": "25Mg", "quadrupole_coupling_size_MHz": 2.78, "highest_NQR_line_MHz": 0.803}}}, "ground_state": {"method": "r²SCAN", "program": "dft", "energy_above_hull_meV_per_atom": 16, "magnetic_order": "antiferromagnetic"}, "notes_on_the_results": {"notes": ["At Mg1 and Mg2, a coarser mesh of k-points may change the gradient by up to a quarter, or by 0.04 × 10²¹ V/m² where it is small.", "The remaining notes are on the crystal's structure and ground state.", "Another structure of this formula, one built by analogy in space group I4/mmm, lies 10 meV per atom below the crystal."]}, "run_times": {"this_property": ["r²SCAN single point with electric field gradients, 2 runs (12 atoms, spin-polarised): 72 s (405 k-points) and 94 s (800 k-points) on 16 vCPUs (Intel Xeon)."]}}